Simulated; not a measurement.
{"formula": "LuCoO2", "space_group": "R-3m", "property": "refractive index and optical absorption", "method": {"name": "r²SCAN+U by independent particles, moved to HSE06's gap, without excitons, local fields, phonons or spin–orbit coupling", "program": "dft", "known_error": "We have no test on magnets, and in our tests on 54 other crystals with direct gaps over 1.2 eV, it missed the refractive index measured below the gap by 3% on average."}, "notes": ["In a magnet one shift for all transitions is crude, and those within an ion's own shell, which colour many such crystals, are missing.", "r²SCAN puts lutetium's filled 4f level too high, so it may form the valence top here or mix into it, where a real crystal's doesn't.", "The onsets share the error of HSE06's gap. In our tests on 44 magnetic insulators of 3d metals, HSE06 missed the measured gap, mostly an edge of absorption, by 0.7 eV on average, and was usually too wide.", "The remaining notes are on the crystal's structure and ground state.", "In our tests on oxides, the gap in r²SCAN with a U missed measured ones by 0.5 eV on average, and was about as often too wide as too narrow.", "r²SCAN+U can choose the wrong magnetic order, or give one to a crystal that really has none."], "caution": "Some of these results are doubtful; see the notes after them.", "structure": {"cell": {"a": 3.444, "c": 17.181}, "sites": [["Lu", "3a", 0, 0, 0], ["Co", "3b", 0, 0, 0.5], ["O", "6c", 0, 0, 0.3924]], "relaxed_in": "r²SCAN+U (U = 2.3 eV on Co)", "starting_structure": "a calculated one from the Alexandria database"}, "values": {"refractive_index_at_long_wavelengths": 2.38, "electronic_permittivity": 5.72, "refractive_index_at_589_nm": 2.85, "refractive_index_at_589_nm_by_polarisation": {"across c": 3.18, "along c": 2.2}, "birefringence_at_long_wavelengths": 0.452, "birefringence_at_589_nm": 1.124, "abbe_number": null, "onset_of_direct_absorption_at_1_per_μm_eV": 1.97, "onset_above_band_gap_eV": 0.0, "onset_of_direct_absorption_at_10_per_μm_eV": 2.5, "direct_absorption_at_589_nm_per_μm": 4.7, "efficiency_of_an_ideal_solar_cell_0.5_μm_thick_by_direct_absorption_percent": 23.2}, "ground_state": {"method": "r²SCAN+U", "program": "dft", "energy_above_hull_meV_per_atom": 227, "magnetic_order": "antiferromagnetic"}, "notes_on_the_results": {"notes": ["Every transition is moved up by 0.16 eV, which makes the least direct gap 1.96 eV, as in HSE06. That is also its band gap.", "The transition across r²SCAN+U's least direct gap is allowed: its Kane energy 2|p|²/m is 1.70 eV, as a mean over polarisations (2.5 across c and 0.17 along c).", "Some polarisation reaches 1 per μm at 1.96 eV, and at 2.53 eV all of them do, a spread of 0.57 eV. By axis, it is first reached at 1.96 eV across c and 2.52 eV along c.", "Up to 9 eV, the mean ε₂, smoothed by 0.1 eV, has peaks of 6.5 at 3.2 eV, 3.1 at 6.5 eV and 4.3 at 7.6 eV.", "Light of 589 nm lies above the direct gap, so the index there is the real part of a complex one, which we haven't tested and which can change fast with the wavelength. The mean index rises by 0.2707 from 656 to 486 nm, for an Abbe number of 6.8, which doesn't count, since the crystal absorbs at or near those wavelengths.", "The mean indices, the absorption, its onsets and the efficiency are from n and k averaged over the three principal polarisations, whose permittivities are the eigenvalues of the complex tensor. The electronic permittivity is the mean of those eigenvalues in the static limit, and so needn't be the mean index squared. At 589 nm the three polarisations have indices of 2.20, 3.03 and 3.32, and coefficients 4πk/λ of 0.48, 3.2 and 11 per μm. The calculated state has less symmetry than the space group, so the principal polarisations aren't those that the space group singles out, and this spectrum is that of one domain. A figure across c is from ε averaged over that plane. The onsets that are given for single polarisations are for linear ones, which needn't be these. Where the polarisations differ much, a real film or powder can be far from their mean, depending on its grains' size and orientation.", "Sunlight (AM1.5G) offers 15.4 mA/cm² above the band gap of 1.96 eV, of which a film 500 nm thick on a mirror, with no reflection at its front, absorbs 15.1. With only the radiative loss of a perfect absorber with that gap, a film's efficiency would be 23.2%.", "The order of its spins splits polarisations that the given structure makes alike, so the spread of the onsets is unsure, and the birefringence may owe something to that order.", "The remaining notes are on the crystal's structure and ground state.", "The lowest calculated mixture of competing phases rests on the fitted energy of Co, with which that metal's compounds are usually off by 0.1 eV for each of its atoms, and seldom by over 0.3. Alloys and other metal-rich compounds of Co are left out in r²SCAN+U, and one of them might lower the mixture."]}, "run_times": {"this_property": ["HSE06 single point with band energies, 2 runs (8 atoms, 72 k-points, bands at 1 k-point, spin-polarised): 13 to 14 s each on 16 vCPUs (AMD EPYC).", "PBEsol+U single point, 2 runs (8 atoms, 30 k-points, spin-polarised): 5 to 6 s each on 4 vCPUs (Intel Xeon).", "PBEsol+U search for the lowest filling of the orbitals (8 atoms, 30 k-points, spin-polarised, light settings): 22 s on 4 vCPUs (Intel Xeon).", "r²SCAN+U single point with independent-particle optics (8 atoms, 392 k-points, 100 bands, k·p interpolation between the k-points, spin-polarised): 24 s on 16 vCPUs (AMD EPYC).", "r²SCAN+U single point with independent-particle optics (8 atoms, 392 k-points, 1 k-point for the optics, 33 empty bands, spin-polarised): 22 s on 16 vCPUs (AMD EPYC).", "Together these used 22 vCPU-minutes."]}}